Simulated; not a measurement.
{"formula": "Ti2AlC", "space_group": "P6_3/mmc", "property": "the elastic constants, and the bulk, shear and Young's moduli", "method": {"name": "small strains, starting from the crystal as relaxed in LDA", "program": "our DFT code", "run_in": "LDA", "as_run": ["Our DFT code strained the relaxed crystal, in LDA."], "in_general": "The cell is strained slightly along each independent direction, its atoms are relaxed, and the elastic constants are read from the stresses, in the ground state's own method and magnetic order. The moduli are Hill's means for a dense polycrystal at 0 K. They say how a perfect crystal gives at first, and nothing of when it yields or breaks. Our DFT code, VASP or ABINIT gives the forces and stresses, and our own scripts fit the constants to them. Outside our DFT code they also relax the atoms, and they correct VASP's stress for its cutoff."}, "notes": ["Our DFT code strained the relaxed crystal, in LDA."], "structure": {"cell": {"a": 3.015, "c": 13.511}, "sites": [["Ti", "4f", "1/3", "2/3", 0.5835], ["Al", "2c", "1/3", "2/3", 0.25], ["C", "2a", 0, 0, 0]], "relaxed_in": "LDA", "starting_structure": "a calculated one from the Materials Project"}, "values": {"bulk_modulus_in_GPa": 153, "shear_modulus_in_GPa": 124, "Young's_modulus_in_GPa": 292}, "notes_on_the_results": {"notes": ["Elastic constants in GPa (atoms relaxed under strains of about 2%, x along a and y in the plane of a and b): C₁₁ = 332, C₁₂ = 70.4, C₁₃ = 69.7, C₃₃ = 294, C₄₄ = 119.", "A polycrystal, by Hill's mean: bulk modulus 153 GPa, shear modulus 124 GPa, Young's modulus 292 GPa, Poisson's ratio 0.18."]}, "run_times": {"this_calculation": ["Our DFT code, LDA relaxation in a fixed cell for the elastic constants, 4 runs (8 atoms, 2,420 k-points): from 9 s (3 steps) to 38 s (4 steps) on 16 vCPUs, summing to 96 s."]}}